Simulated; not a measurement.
{"formula": "AgGa6Al2", "space_group": "P-6m2", "property": "electric field gradients and quadrupole couplings", "method": {"name": "r²SCAN", "program": "dft", "known_error": "In our tests on 74 crystals, 83 quadrupole couplings of various elements lay typically 10% from the measured ones, and within 25% four times in five, though small ones can be far off."}, "notes": ["The gradients are for atoms at rest. Vzz is the tensor's principal value of largest size. A coupling is the size of eQVzz/h, for the isotope's tabulated quadrupole moment Q (Stone, IAEA, INDC(NDS)-0833, 2021). A site's number counts its element's sites in the structure's order."], "caution": "Some of these results are doubtful; see the notes after them.", "structure": {"cell": {"a": 2.893, "c": 21.469}, "sites": [["Ag", "1a", 0, 0, 0], ["Ga", "2g", 0, 0, 0.2232], ["Ga", "2g", 0, 0, 0.4388], ["Ga", "2h", "1/3", "2/3", 0.1105], ["Al", "2h", "1/3", "2/3", 0.3325]], "relaxed_in": "r²SCAN", "starting_structure": "a calculated one from the Alexandria database"}, "values": {"sites": {"Ag": {"Vzz_1e21_V_per_m2": 3.81, "asymmetry": 0.0}, "Ga1": {"Vzz_1e21_V_per_m2": -0.93, "asymmetry": 0.0, "isotope": "69Ga", "quadrupole_coupling_size_MHz": 3.85, "highest_NQR_line_MHz": 1.92}, "Ga2": {"Vzz_1e21_V_per_m2": -4.15, "asymmetry": 0.0, "isotope": "69Ga", "quadrupole_coupling_size_MHz": 17.2, "highest_NQR_line_MHz": 8.58}, "Ga3": {"Vzz_1e21_V_per_m2": null}, "Al": {"Vzz_1e21_V_per_m2": 0.7, "asymmetry": 0.0, "Vzz_axis": "along c", "isotope": "27Al", "quadrupole_coupling_size_MHz": 2.47, "highest_NQR_line_MHz": 0.74}}}, "ground_state": {"method": "r²SCAN", "program": "dft", "energy_above_hull_meV_per_atom": 124, "magnetic_order": "none"}, "notes_on_the_results": {"notes": ["In 10²¹ V/m², Vzz comes out as −0.85 (asymmetry 0.00) at Ga3. That isn't given as a value, since it changes much with the k-points.", "At Al, a coarser mesh of k-points changes the gradient by 9%.", "By Löwdin's projections, Al's p orbital along the axis of Vzz holds 0.60 electrons, and the two across it 0.65 each on average. These counts move charge from anions to cations, so they compare only between sites with like neighbours, and to about 0.03 electron. In our tests an imbalance of under 0.2 electron followed the gradient poorly.", "At Ag, Ga1 and Ga2, a coarser mesh of k-points may change the gradient by up to a quarter, or by 0.04 × 10²¹ V/m² where it is small."]}, "run_times": {"this_property": ["r²SCAN single point with electric field gradients (9 atoms, 3,136 k-points): 16 s on 16 vCPUs (AMD EPYC).", "r²SCAN single point with electric field gradients (9 atoms, 1,452 k-points): 32 s on 4 vCPUs (AMD EPYC).", "r²SCAN single point (9 atoms, 867 k-points): 30 s on 4 vCPUs (AMD EPYC).", "Together these used 8.4 vCPU-minutes."]}}